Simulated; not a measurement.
{"material": "amorphous SiO₂/largely crystalline HfO₂ with an oxide layer of 75% Ga and 25% Ba", "family": "dipole layers between amorphous silica and largely crystalline hafnia", "design": {"dopant": "Ga", "codopant": "Ba", "share": 25}, "added_cations_1e14_per_cm2": {"Ba": 1.81, "Ga": 5.44}, "method": "Learned potentials made this structure. NEP89 quenched the two films, and PET-MAD relaxed them, and then, with every mass set to 25 u, melted the middle of the stack at 5000 K, held it at 3200 K for 4.5 ps, cooled it to 1400 K in 9 ps and then to 100 K, and relaxed it. r²SCAN at 500 eV (PAW, Γ point, dipole correction) then relaxed it for up to 12 steps, towards 0.12 eV/Å. Atoms tagged 0 stayed where the potentials put them, and those tagged 2 moved as one body. The undoped stacks' and crystalline oxides' values were calculated beforehand in the DFT code, with the same PAW files. A threshold shift is the vacuum step of a blank, which is the same stack with a layer of HfO₂, less this stack's.", "check_against_measurements": "This method missed its check: for six elements, differences between mean shifts were 0.32 V off, where 0.25 was allowed and predicting no change gives 0.44. That supports a large change's direction, and not its size. The other quantities are unchecked. No measured shift was compared for Ba. No measured shift was compared for Ga.", "limits": "There is no silicon channel, gate metal or fixed charge, and the layer was put at the interface by hand. The potentials have no explicit long-range electrostatics. PET-MAD's energies favour large dipoles more than r²SCAN's do, so it probably exaggerates differences between layers. The slab's free faces can set its gap. The melt's height is fixed by an assumed volume for each oxide, which the added thickness mostly repeats.", "note": "This is one small glass. Its step scatters from glass to glass by 0.6 to 1.2 V, depending on the layer, so only the mean of many is a prediction. A state's shares are as the DFT code divides it among the atoms, and another division would give other shares.", "zero_of_the_shifts": "The blank only adds HfO₂ to HfO₂, which should shift nothing, yet its vacuum step lies 0.26 ± 0.05 V from that of the stack with no layer, for an unknown cause. So the zero of these shifts is unsure by about that much, and those from the blank were mostly more negative than the measured ones.", "threshold_shift_of_all_cells_V": {"mean": -0.39, "standard_error": 0.079, "cells": 128, "mean_from_the_stack_with_no_layer": -0.126}, "r2SCAN": {"vacuum_step_hafnia_less_silica_eV": -0.98, "slab_gap_eV": 4.094, "highest_filled_state_shares": {"O": 0.95, "Si": 0.0, "Hf": 0.03, "Ga": 0.02, "Ba": 0.01}, "lowest_empty_state_shares": {"O": 0.58, "Si": 0.08, "Hf": 0.17, "Ga": 0.13, "Ba": 0.04}, "threshold_shift_V": -0.286, "largest_force_left_eV_per_angstrom": 0.038, "dopants": {"Ba": {"effective_coordination_number": 6.44, "oxygen_bond_angstrom": 2.75, "share_of_its_oxygens_on_Si": 0.5, "share_of_its_oxygens_on_Hf": 0.5}, "Ga": {"effective_coordination_number": 3.96, "oxygen_bond_angstrom": 1.855, "share_of_its_oxygens_on_Si": 0.6, "share_of_its_oxygens_on_Hf": 0.35}}, "Si_O_Si_bridges": 40, "oxygens_on_one_Si": 16, "O_O_bonds": 0}, "structure_from_the_learned_potentials": {"cell_angstrom": [10.5, 10.5, 29.0], "elements": "O O Si O O O O O O Si Si O Si Si Si O O O Si O O O Si O O O Si Si O O Si O O O Si O Si O O Si O O O O O Si O Si O Si Si O O Si Si Si O O O O O Si O O O O Si Si O O O O Hf O O Hf Hf O O Hf O O O Hf O O O O O O O O O Hf O O O Hf Hf O O Hf O Hf O O Hf O Hf O Hf O O O Hf O Hf Hf O O O O O Hf Hf O Hf Hf Hf Hf O O O O O O Hf O O O O Hf O O Ga O O O O Ga O Ga O Ga Ba Ba O O Ga O O Ga O", "tags": "0111101110000010111110111110000101101110001000100110001101101110110101012112212111112221121122221122211112222121211112222211211211111122112222221111111111111111111", "positions_angstrom": [[4.499, 5.243, 8.12], [1.599, 2.794, 10.268], [6.75, 3.166, 14.188], [8.319, 4.543, 10.992], [4.023, 1.532, 14.884], [5.368, 9.921, 7.95], [9.377, 3.938, 16.175], [10.274, 0.969, 11.524], [0.522, 7.199, 11.072], [0.792, 3.009, 8.771], [7.914, 2.068, 6.496], [8.447, 5.785, 8.63], [2.76, 0.124, 5.756], [0.438, 2.083, 5.986], [9.652, 8.022, 11.037], [2.792, 8.955, 5.342], [2.795, 8.222, 11.998], [9.568, 9.323, 9.997], [0.191, 7.757, 15.178], [8.344, 7.129, 10.836], [9.539, 9.038, 12.35], [0.823, 3.657, 5.601], [3.936, 8.413, 10.806], [5.84, 0.952, 9.968], [7.676, 0.15, 11.45], [9.13, 5.448, 13.408], [3.939, 3.036, 14.158], [3.788, 9.513, 8.143], [1.086, 4.467, 8.052], [6.609, 2.054, 5.491], [2.963, 7.455, 6.173], [4.025, 6.946, 10.158], [4.731, 3.863, 5.866], [8.0, 3.076, 13.13], [4.684, 5.541, 9.701], [4.02, 1.155, 5.337], [1.605, 7.065, 12.3], [0.853, 7.562, 13.668], [5.386, 9.056, 11.209], [8.201, 5.135, 7.173], [9.337, 1.757, 5.743], [6.716, 5.608, 6.604], [3.638, 3.993, 15.429], [8.079, 3.522, 7.2], [2.84, 0.066, 7.375], [6.01, 0.874, 8.366], [6.244, 5.732, 10.025], [5.057, 2.26, 6.024], [9.622, 5.495, 6.402], [0.079, 2.45, 10.987], [8.924, 4.215, 12.445], [3.342, 8.028, 7.65], [1.396, 0.926, 5.296], [5.08, 5.308, 6.591], [5.305, 7.763, 14.906], [7.822, 5.79, 10.119], [7.493, 1.018, 7.687], [4.25, 6.605, 14.471], [5.336, 3.403, 13.432], [1.676, 6.366, 6.19], [4.06, 4.287, 10.458], [6.041, 0.081, 11.354], [9.865, 2.78, 9.563], [4.261, 6.503, 5.793], [3.374, 9.49, 9.719], [2.124, 5.58, 12.31], [0.707, 5.04, 6.54], [9.202, 10.259, 11.306], [0.707, 1.94, 7.568], [1.25, 2.571, 16.355], [5.08, 1.998, 7.637], [5.46, 0.698, 12.69], [9.115, 4.773, 22.165], [9.487, 6.755, 15.741], [8.965, 7.5, 19.95], [3.864, 2.186, 23.271], [7.364, 2.187, 23.273], [5.592, 2.309, 19.886], [5.613, 6.135, 23.646], [2.053, 9.178, 17.739], [4.029, 9.916, 18.136], [5.044, 7.71, 16.545], [0.486, 7.899, 18.525], [9.237, 8.99, 18.639], [0.36, 8.909, 21.889], [9.116, 3.331, 23.695], [3.863, 8.908, 21.886], [4.191, 5.023, 17.865], [7.298, 2.531, 17.955], [3.868, 6.187, 21.687], [5.597, 7.568, 19.307], [9.022, 4.996, 20.01], [7.358, 8.907, 21.888], [9.108, 10.021, 22.172], [7.362, 6.189, 21.687], [9.109, 0.887, 23.645], [2.114, 5.449, 20.067], [0.282, 6.22, 19.576], [5.611, 10.025, 22.175], [7.368, 3.658, 21.879], [2.113, 3.328, 23.689], [0.576, 1.109, 19.612], [5.775, 10.286, 19.946], [5.608, 3.617, 18.374], [9.628, 9.095, 15.283], [0.364, 6.189, 21.686], [5.616, 4.775, 22.164], [5.612, 0.89, 23.652], [0.36, 7.432, 23.275], [9.125, 10.314, 20.15], [3.862, 7.433, 23.275], [7.753, 7.87, 17.653], [9.108, 8.577, 23.7], [5.609, 5.023, 20.028], [8.875, 3.902, 18.237], [2.12, 10.11, 19.957], [7.27, 6.451, 19.534], [0.362, 2.185, 23.269], [2.112, 6.133, 23.642], [3.866, 3.657, 21.877], [2.112, 0.886, 23.642], [0.36, 0.938, 21.686], [4.738, 9.17, 14.291], [7.387, 1.161, 19.586], [7.358, 7.432, 23.276], [2.308, 0.157, 16.407], [3.437, 5.981, 16.172], [2.112, 10.02, 22.17], [5.873, 9.108, 17.883], [3.894, 6.26, 19.459], [2.972, 7.284, 18.041], [9.387, 2.248, 19.288], [2.205, 2.134, 19.457], [1.547, 5.72, 15.736], [3.87, 0.938, 21.688], [2.112, 8.576, 23.698], [3.915, 0.989, 19.503], [0.193, 10.385, 18.019], [7.359, 0.938, 21.689], [0.364, 3.658, 21.875], [5.609, 8.58, 23.704], [2.116, 4.772, 22.164], [9.112, 6.135, 23.644], [5.614, 3.333, 23.69], [7.963, 8.312, 15.714], [1.485, 8.292, 15.98], [6.813, 1.735, 14.944], [7.236, 5.083, 18.056], [6.871, 7.34, 14.624], [2.776, 4.054, 11.645], [6.684, 9.756, 15.91], [2.939, 1.878, 16.499], [10.378, 3.497, 12.16], [8.506, 5.316, 15.12], [2.34, 10.133, 13.922], [9.171, 1.13, 15.971], [7.638, 10.328, 18.133], [0.22, 4.843, 18.137], [0.735, 4.286, 16.393], [4.266, 2.16, 17.75], [6.94, 4.413, 15.198], [5.676, 0.296, 14.537], [2.806, 2.867, 12.997]]}, "structure_after_r2SCAN": {"cell_angstrom": [10.5, 10.5, 29.0], "elements": "O O Si O O O O O O Si Si O Si Si Si O O O Si O O O Si O O O Si Si O O Si O O O Si O Si O O Si O O O O O Si O Si O Si Si O O Si Si Si O O O O O Si O O O O Si Si O O O O Hf O O Hf Hf O O Hf O O O Hf O O O O O O O O O Hf O O O Hf Hf O O Hf O Hf O O Hf O Hf O Hf O O O Hf O Hf Hf O O O O O Hf Hf O Hf Hf Hf Hf O O O O O O Hf O O O O Hf O O Ga O O O O Ga O Ga O Ga Ba Ba O O Ga O O Ga O", "tags": "0111101110000010111110111110000101101110001000100110001101101110110101012112212111112221121122221122211112222121211112222211211211111122112222221111111111111111111", "positions_angstrom": [[4.499, 5.243, 8.12], [1.69, 2.594, 10.11], [7.228, 3.474, 14.246], [8.66, 4.796, 11.091], [4.52, 1.849, 15.027], [5.368, 9.921, 7.95], [9.963, 4.21, 16.322], [10.372, 1.078, 11.661], [0.564, 7.353, 11.28], [0.792, 3.009, 8.771], [7.914, 2.068, 6.496], [8.447, 5.785, 8.63], [2.76, 0.124, 5.756], [0.438, 2.083, 5.986], [9.669, 8.14, 11.124], [2.792, 8.955, 5.342], [2.954, 8.413, 12.007], [9.742, 9.45, 10.103], [0.577, 8.149, 15.345], [8.366, 7.286, 10.742], [9.422, 9.136, 12.434], [0.823, 3.657, 5.601], [4.092, 8.558, 10.821], [5.848, 1.048, 9.96], [7.787, 0.375, 11.362], [9.717, 5.626, 13.464], [4.434, 3.359, 14.342], [3.788, 9.513, 8.143], [1.086, 4.467, 8.052], [6.609, 2.054, 5.491], [2.963, 7.455, 6.173], [4.325, 7.112, 10.153], [4.731, 3.863, 5.866], [8.456, 3.319, 13.18], [4.769, 5.613, 9.698], [4.02, 1.155, 5.337], [1.722, 7.378, 12.442], [1.12, 8.051, 13.791], [5.469, 9.281, 11.294], [8.201, 5.135, 7.173], [9.337, 1.757, 5.743], [6.716, 5.608, 6.604], [4.226, 4.318, 15.618], [8.079, 3.522, 7.2], [2.84, 0.066, 7.375], [6.01, 0.874, 8.366], [6.341, 5.56, 10.09], [5.057, 2.26, 6.024], [9.622, 5.495, 6.402], [0.268, 2.481, 10.973], [9.39, 4.434, 12.472], [3.342, 8.028, 7.65], [1.396, 0.926, 5.296], [5.08, 5.308, 6.591], [5.756, 8.084, 15.024], [7.915, 5.849, 10.146], [7.493, 1.018, 7.687], [4.689, 6.939, 14.6], [5.791, 3.732, 13.534], [1.676, 6.366, 6.19], [3.938, 4.518, 10.518], [6.155, 0.294, 11.389], [9.892, 2.86, 9.64], [4.261, 6.503, 5.793], [3.428, 9.546, 9.719], [2.264, 5.913, 12.646], [0.707, 5.04, 6.54], [9.289, 10.391, 11.376], [0.707, 1.94, 7.568], [1.826, 2.817, 16.535], [5.08, 1.998, 7.637], [5.686, 0.952, 12.756], [9.7, 5.09, 22.31], [9.931, 7.056, 15.813], [9.52, 7.803, 20.067], [4.448, 2.504, 23.415], [7.948, 2.505, 23.417], [6.168, 2.615, 20.033], [6.197, 6.453, 23.79], [2.592, 9.461, 17.883], [4.565, 10.203, 18.324], [5.562, 8.03, 16.672], [1.048, 8.198, 18.696], [9.793, 9.287, 18.76], [0.944, 9.227, 22.034], [9.701, 3.648, 23.839], [4.448, 9.226, 22.03], [4.778, 5.334, 18.016], [7.872, 2.832, 18.093], [4.452, 6.505, 21.831], [6.157, 7.864, 19.442], [9.603, 5.301, 20.152], [7.942, 9.225, 22.032], [9.692, 10.339, 22.317], [7.946, 6.506, 21.831], [9.693, 1.205, 23.789], [2.691, 5.744, 20.213], [0.863, 6.514, 19.723], [6.196, 10.343, 22.32], [7.952, 3.976, 22.023], [2.697, 3.646, 23.833], [1.138, 1.399, 19.75], [6.352, 10.59, 20.086], [6.179, 3.914, 18.517], [10.027, 9.447, 15.529], [0.948, 6.507, 21.83], [6.2, 5.093, 22.308], [6.196, 1.208, 23.796], [0.945, 7.75, 23.42], [9.703, 10.606, 20.281], [4.446, 7.751, 23.42], [8.27, 8.177, 17.781], [9.692, 8.894, 23.844], [6.186, 5.324, 20.173], [9.458, 4.208, 18.395], [2.68, 10.418, 20.113], [7.832, 6.75, 19.671], [0.946, 2.503, 23.413], [2.696, 6.451, 23.786], [4.45, 3.975, 22.021], [2.696, 1.204, 23.786], [0.944, 1.256, 21.83], [5.174, 9.491, 14.435], [7.958, 1.465, 19.736], [7.942, 7.75, 23.421], [2.914, 0.384, 16.524], [3.962, 6.282, 16.333], [2.696, 10.338, 22.314], [6.399, 9.424, 18.035], [4.47, 6.556, 19.599], [3.511, 7.566, 18.182], [9.952, 2.549, 19.443], [2.77, 2.422, 19.563], [2.095, 5.975, 15.893], [4.454, 1.256, 21.832], [2.696, 8.894, 23.842], [4.478, 1.293, 19.658], [0.765, 10.677, 18.159], [7.943, 1.256, 21.833], [0.948, 3.976, 22.019], [6.193, 8.897, 23.848], [2.7, 5.09, 22.308], [9.696, 6.453, 23.788], [6.199, 3.65, 23.834], [8.368, 8.603, 15.86], [1.909, 8.584, 16.129], [7.244, 2.031, 14.979], [7.819, 5.378, 18.197], [7.309, 7.716, 14.683], [3.038, 4.474, 12.018], [7.139, 10.114, 16.061], [3.497, 2.109, 16.682], [10.788, 3.639, 12.087], [9.14, 5.514, 15.198], [2.839, 10.406, 14.039], [9.484, 1.436, 16.175], [8.193, 10.636, 18.276], [0.801, 5.136, 18.285], [1.334, 4.527, 16.566], [4.854, 2.436, 17.89], [7.519, 4.699, 15.253], [6.096, 0.607, 14.629], [3.211, 3.231, 13.27]]}, "run_times": ["melt and quench of 2 cells with the learned potential PET-MAD, 64 runs (163 atoms): 2,168 to 7,586 s each on 4 vCPUs (AMD EPYC, Intel Xeon).", "r²SCAN relaxation, 128 runs (163 atoms): 116 to 710 s each on 16 vCPUs (AMD EPYC, Intel Xeon).", "HSE06 single point, 4 runs (163 atoms): 454 to 679 s each on 16 vCPUs (AMD EPYC)."]}